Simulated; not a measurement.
{"material": "amorphous Si₁O₀.₈N₀.₈ on GaN", "family": "amorphous insulators on GaN and silicon carbide", "design": {"channel": "GaN", "host": "Si", "guest": "Si", "share": 0.3, "nitrogen": 0.5}, "what": "one periodic stack of amorphous Si₁O₀.₈N₀.₈ and GaN(0001), with two interfaces", "formula": "Ga120H18N164O45Si51", "method": "Quenched from the melt with the learned potential PET-MAD, and partly relaxed in r²SCAN with the channel's inner planes held. The barriers use this stack's line-up, HSE06 edges for the channel, and dielectric-dependent PBE0 edges for the vibrating glass. The channel is two mirrored halves, whose backs are capped with hydrogen and face each other across a gap.", "check_against_measurements": {"summary": "Barriers for holes were compared with 18 photoemission values from three groups, mostly of simple oxides on GaN. A change of insulator within one group's values was 0.63 eV off, against 1.03 eV for predicting no change, but among the metal oxides alone it was hardly better than predicting no change. Barriers for electrons failed the same check (1.6 eV off, no better than no change), and oxynitrides, the interface's own dipole and the other properties are unchecked.", "properties": {"barrier for holes": {"bar": "missed, with an error in a change of 0.63 eV, where 0.5 was allowed and predicting no change gives 1.03", "least_change_taken_as_resolved": "0.65 eV"}}, "failed": {"barrier for electrons": "an error in a change of 1.63 eV, against a bar of 0.50 and 1.60 for predicting no change"}}, "known_limit": "Against 12 measured cases on GaN and SiC, ten of this method's conduction edges were within about 0.8 eV, as often high as low. MgO's was about 3 eV too low, and that of an oxide of Al and Ti 1.5 eV too high. So a change in the barrier for electrons between insulators was no better than predicting none.", "caveats": ["By our own rule, a cell is partly crystallised if its cations' strongest Bragg peak is over half a perfect crystal's. Glassy ones have 0.15 to 0.4 of it, and some lie between.", "The hybrid's gaps of these glasses can miss those of real films by about 2 eV either way. Silica's is 9.9 eV against a measured 8.9 (Afanas'ev and Stesmans, 2000), and MgO's barriers on GaN are 2.3 eV for holes and 0.1 for electrons, against a measured 1.2 and 2.8 (Supardan and colleagues, 2019)."], "against_photoemission": "This very pair wasn't compared. In the check's SiO₂ on GaN, the barrier for holes is within 0.1 eV of the median of 2 series of measurements (whose values span 1.2 eV). In the check's Si₃N₄ on GaN, the barrier for holes is 0.53 eV above one group's measured value. Nitrogen moves the valence edge, and this design may miss by another amount.", "quench_ps": 13.8, "partly_crystallised": false, "strongest_bragg_peak_of_the_cations": 0.261, "barriers_ev": {"electrons": 4.02, "holes": -0.747}, "r2scan_gap_at_one_k_point_ev": 0.087, "largest_force_left_ev_angstrom": 0.096, "structure_from_learned_potential": {"lattice_angstrom": [[9.567, 5.524, 0.0], [-9.567, 5.524, 0.0], [0.0, 0.0, 48.374]], "sites_fractional": [["Ga", 0.0044, 0.5025, 0.5813], ["Ga", 0.1667, 0.8322, 0.5786], ["Ga", 0.017, 0.008, 0.5769], ["Ga", 0.1769, 0.3406, 0.5811], ["Ga", 0.3383, 0.6682, 0.5772], ["Ga", 0.3262, 0.1654, 0.5791], ["Ga", 0.5016, 0.5041, 0.5821], ["Ga", 0.675, 0.8336, 0.5809], ["Ga", 0.506, 0.0027, 0.574], ["Ga", 0.6598, 0.3304, 0.5793], ["Ga", 0.8332, 0.6614, 0.5795], ["Ga", 0.8322, 0.1618, 0.5814], ["N", 0.1702, 0.6692, 0.5662], ["N", 0.3362, 0.0006, 0.5674], ["N", 0.1698, 0.1771, 0.564], ["N", 0.3388, 0.5026, 0.5658], ["N", 0.5086, 0.8377, 0.5663], ["N", 0.4929, 0.3343, 0.5667], ["N", 0.6682, 0.6651, 0.5671], ["N", 0.8426, 0.0006, 0.5674], ["N", 0.6707, 0.1697, 0.5661], ["N", 0.8336, 0.4938, 0.567], ["N", 0.0004, 0.832, 0.5669], ["N", 0.002, 0.3324, 0.5699], ["Ga", 0.1666, 0.6663, 0.5258], ["Ga", 0.3329, 0.0004, 0.5255], ["Ga", 0.1672, 0.1689, 0.5248], ["Ga", 0.3343, 0.4989, 0.526], ["Ga", 0.5014, 0.8328, 0.5254], ["Ga", 0.4988, 0.3344, 0.5263], ["Ga", 0.666, 0.6658, 0.5265], ["Ga", 0.8341, 0.0001, 0.5265], ["Ga", 0.6689, 0.1688, 0.5254], ["Ga", 0.8337, 0.4989, 0.5264], ["Ga", 0.9991, 0.8326, 0.5258], ["Ga", 0.0008, 0.3332, 0.5275], ["N", 0.0, 0.5, 0.5131], ["N", 0.1667, 0.8333, 0.5131], ["N", 0.0, 0.0, 0.5131], ["N", 0.1667, 0.3333, 0.5131], ["N", 0.3333, 0.6667, 0.5131], ["N", 0.3333, 0.1667, 0.5131], ["N", 0.5, 0.5, 0.5131], ["N", 0.6667, 0.8333, 0.5131], ["N", 0.5, 0.0, 0.5131], ["N", 0.6667, 0.3333, 0.5131], ["N", 0.8333, 0.6667, 0.5131], ["N", 0.8333, 0.1667, 0.5131], ["Ga", 0.0, 0.5, 0.4726], ["Ga", 0.1667, 0.8333, 0.4726], ["Ga", 0.0, 0.0, 0.4726], ["Ga", 0.1667, 0.3333, 0.4726], ["Ga", 0.3333, 0.6667, 0.4726], ["Ga", 0.3333, 0.1667, 0.4726], ["Ga", 0.5, 0.5, 0.4726], ["Ga", 0.6667, 0.8333, 0.4726], ["Ga", 0.5, 0.0, 0.4726], ["Ga", 0.6667, 0.3333, 0.4726], ["Ga", 0.8333, 0.6667, 0.4726], ["Ga", 0.8333, 0.1667, 0.4726], ["N", 0.1667, 0.6667, 0.4594], ["N", 0.3333, 1.0, 0.4594], ["N", 0.1667, 0.1667, 0.4594], ["N", 0.3333, 0.5, 0.4594], ["N", 0.5, 0.8333, 0.4594], ["N", 0.5, 0.3333, 0.4594], ["N", 0.6667, 0.6667, 0.4594], ["N", 0.8333, 1.0, 0.4594], ["N", 0.6667, 0.1667, 0.4594], ["N", 0.8333, 0.5, 0.4594], ["N", 0.0, 0.8333, 0.4594], ["N", 1.0, 0.3333, 0.4594], ["Ga", 0.1667, 0.6667, 0.4189], ["Ga", 0.3333, 1.0, 0.4189], ["Ga", 0.1667, 0.1667, 0.4189], ["Ga", 0.3333, 0.5, 0.4189], ["Ga", 0.5, 0.8333, 0.4189], ["Ga", 0.5, 0.3333, 0.4189], ["Ga", 0.6667, 0.6667, 0.4189], ["Ga", 0.8333, 1.0, 0.4189], ["Ga", 0.6667, 0.1667, 0.4189], ["Ga", 0.8333, 0.5, 0.4189], ["Ga", 0.0, 0.8333, 0.4189], ["Ga", 1.0, 0.3333, 0.4189], ["N", 0.0, 0.5, 0.4057], ["N", 0.1667, 0.8333, 0.4057], ["N", 0.0, 0.0, 0.4057], ["N", 0.1667, 0.3333, 0.4057], ["N", 0.3333, 0.6667, 0.4057], ["N", 0.3333, 0.1667, 0.4057], ["N", 0.5, 0.5, 0.4057], ["N", 0.6667, 0.8333, 0.4057], ["N", 0.5, 0.0, 0.4057], ["N", 0.6667, 0.3333, 0.4057], ["N", 0.8333, 0.6667, 0.4057], ["N", 0.8333, 0.1667, 0.4057], ["Ga", 0.0, 0.5, 0.3653], ["Ga", 0.1667, 0.8333, 0.3653], ["Ga", 0.0, 0.0, 0.3653], ["Ga", 0.1667, 0.3333, 0.3653], ["Ga", 0.3333, 0.6667, 0.3653], ["Ga", 0.3333, 0.1667, 0.3653], ["Ga", 0.5, 0.5, 0.3653], ["Ga", 0.6667, 0.8333, 0.3653], ["Ga", 0.5, 0.0, 0.3653], ["Ga", 0.6667, 0.3333, 0.3653], ["Ga", 0.8333, 0.6667, 0.3653], ["Ga", 0.8333, 0.1667, 0.3653], ["N", 0.1667, 0.6667, 0.352], ["N", 0.3333, 1.0, 0.352], ["N", 0.1667, 0.1667, 0.352], ["N", 0.3333, 0.5, 0.352], ["N", 0.5, 0.8333, 0.352], ["N", 0.5, 0.3333, 0.352], ["N", 0.6667, 0.6667, 0.352], ["N", 0.8333, 1.0, 0.352], ["N", 0.6667, 0.1667, 0.352], ["N", 0.8333, 0.5, 0.352], ["N", 0.0, 0.8333, 0.352], ["N", 1.0, 0.3333, 0.352], ["H", 0.3333, 1.0, 0.3309], ["H", 0.1667, 0.1667, 0.3309], ["H", 0.3333, 0.5, 0.3309], ["H", 0.5, 0.8333, 0.3309], ["H", 0.6667, 0.6667, 0.3309], ["H", 0.6667, 0.1667, 0.3309], ["H", 0.8333, 0.5, 0.3309], ["H", 0.0, 0.8333, 0.3309], ["H", 1.0, 0.3333, 0.3309], ["Ga", 0.0042, 0.5054, 0.0002], ["Ga", 0.1665, 0.8318, 0.0002], ["Ga", 0.0014, 0.9911, 0.9976], ["Ga", 0.171, 0.3359, 0.003], ["Ga", 0.3421, 0.6696, 0.0021], ["Ga", 0.3377, 0.1621, 0.0015], ["Ga", 0.4995, 0.4987, 0.0035], ["Ga", 0.6682, 0.8362, 0.0061], ["Ga", 0.5014, 0.0017, 0.999], ["Ga", 0.6714, 0.3373, 0.9955], ["Ga", 0.8308, 0.6668, 0.0009], ["Ga", 0.8518, 0.1775, 0.9981], ["N", 0.1738, 0.6687, 0.0135], ["N", 0.3353, 0.9943, 0.0144], ["N", 0.1678, 0.164, 0.0117], ["N", 0.3373, 0.5018, 0.0153], ["N", 0.5055, 0.8418, 0.015], ["N", 0.505, 0.3329, 0.0131], ["N", 0.6637, 0.6678, 0.0151], ["N", 0.8391, 0.0032, 0.0121], ["N", 0.6743, 0.1706, 0.0091], ["N", 0.8337, 0.5001, 0.0125], ["N", 0.9984, 0.8303, 0.0141], ["N", 0.0071, 0.3412, 0.0149], ["Ga", 0.167, 0.6669, 0.0537], ["Ga", 0.3333, 0.9982, 0.0542], ["Ga", 0.1666, 0.1655, 0.0534], ["Ga", 0.3338, 0.5005, 0.0551], ["Ga", 0.4998, 0.8349, 0.055], ["Ga", 0.5015, 0.3327, 0.0537], ["Ga", 0.6667, 0.6662, 0.0553], ["Ga", 0.8361, 0.0024, 0.0537], ["Ga", 0.668, 0.1679, 0.0522], ["Ga", 0.8331, 0.4993, 0.0531], ["Ga", 0.9999, 0.8332, 0.0539], ["Ga", 0.0005, 0.3348, 0.0544], ["N", 0.0, 0.5, 0.0669], ["N", 0.1667, 0.8333, 0.0669], ["N", 0.0, 0.0, 0.0669], ["N", 0.1667, 0.3333, 0.0669], ["N", 0.3333, 0.6667, 0.0669], ["N", 0.3333, 0.1667, 0.0669], ["N", 0.5, 0.5, 0.0669], ["N", 0.6667, 0.8333, 0.0669], ["N", 0.5, 0.0, 0.0669], ["N", 0.6667, 0.3333, 0.0669], ["N", 0.8333, 0.6667, 0.0669], ["N", 0.8333, 0.1667, 0.0669], ["Ga", 0.0, 0.5, 0.1074], ["Ga", 0.1667, 0.8333, 0.1074], ["Ga", 0.0, 0.0, 0.1074], ["Ga", 0.1667, 0.3333, 0.1074], ["Ga", 0.3333, 0.6667, 0.1074], ["Ga", 0.3333, 0.1667, 0.1074], ["Ga", 0.5, 0.5, 0.1074], ["Ga", 0.6667, 0.8333, 0.1074], ["Ga", 0.5, 0.0, 0.1074], ["Ga", 0.6667, 0.3333, 0.1074], ["Ga", 0.8333, 0.6667, 0.1074], ["Ga", 0.8333, 0.1667, 0.1074], ["N", 0.1667, 0.6667, 0.1206], ["N", 0.3333, 1.0, 0.1206], ["N", 0.1667, 0.1667, 0.1206], ["N", 0.3333, 0.5, 0.1206], ["N", 0.5, 0.8333, 0.1206], ["N", 0.5, 0.3333, 0.1206], ["N", 0.6667, 0.6667, 0.1206], ["N", 0.8333, 1.0, 0.1206], ["N", 0.6667, 0.1667, 0.1206], ["N", 0.8333, 0.5, 0.1206], ["N", 0.0, 0.8333, 0.1206], ["N", 1.0, 0.3333, 0.1206], ["Ga", 0.1667, 0.6667, 0.1611], ["Ga", 0.3333, 1.0, 0.1611], ["Ga", 0.1667, 0.1667, 0.1611], ["Ga", 0.3333, 0.5, 0.1611], ["Ga", 0.5, 0.8333, 0.1611], ["Ga", 0.5, 0.3333, 0.1611], ["Ga", 0.6667, 0.6667, 0.1611], ["Ga", 0.8333, 1.0, 0.1611], ["Ga", 0.6667, 0.1667, 0.1611], ["Ga", 0.8333, 0.5, 0.1611], ["Ga", 0.0, 0.8333, 0.1611], ["Ga", 1.0, 0.3333, 0.1611], ["N", 0.0, 0.5, 0.1743], ["N", 0.1667, 0.8333, 0.1743], ["N", 0.0, 0.0, 0.1743], ["N", 0.1667, 0.3333, 0.1743], ["N", 0.3333, 0.6667, 0.1743], ["N", 0.3333, 0.1667, 0.1743], ["N", 0.5, 0.5, 0.1743], ["N", 0.6667, 0.8333, 0.1743], ["N", 0.5, 0.0, 0.1743], ["N", 0.6667, 0.3333, 0.1743], ["N", 0.8333, 0.6667, 0.1743], ["N", 0.8333, 0.1667, 0.1743], ["Ga", 0.0, 0.5, 0.2148], ["Ga", 0.1667, 0.8333, 0.2148], ["Ga", 0.0, 0.0, 0.2148], ["Ga", 0.1667, 0.3333, 0.2148], ["Ga", 0.3333, 0.6667, 0.2148], ["Ga", 0.3333, 0.1667, 0.2148], ["Ga", 0.5, 0.5, 0.2148], ["Ga", 0.6667, 0.8333, 0.2148], ["Ga", 0.5, 0.0, 0.2148], ["Ga", 0.6667, 0.3333, 0.2148], ["Ga", 0.8333, 0.6667, 0.2148], ["Ga", 0.8333, 0.1667, 0.2148], ["N", 0.1667, 0.6667, 0.228], ["N", 0.3333, 1.0, 0.228], ["N", 0.1667, 0.1667, 0.228], ["N", 0.3333, 0.5, 0.228], ["N", 0.5, 0.8333, 0.228], ["N", 0.5, 0.3333, 0.228], ["N", 0.6667, 0.6667, 0.228], ["N", 0.8333, 1.0, 0.228], ["N", 0.6667, 0.1667, 0.228], ["N", 0.8333, 0.5, 0.228], ["N", 0.0, 0.8333, 0.228], ["N", 1.0, 0.3333, 0.228], ["H", 0.3333, 1.0, 0.2491], ["H", 0.1667, 0.1667, 0.2491], ["H", 0.3333, 0.5, 0.2491], ["H", 0.5, 0.8333, 0.2491], ["H", 0.6667, 0.6667, 0.2491], ["H", 0.6667, 0.1667, 0.2491], ["H", 0.8333, 0.5, 0.2491], ["H", 0.0, 0.8333, 0.2491], ["H", 1.0, 0.3333, 0.2491], ["N", 0.6438, 0.5363, 0.9148], ["Si", 0.3489, 0.3156, 0.7923], ["O", 0.7185, 0.1121, 0.8679], ["Si", 0.6227, 0.6849, 0.6403], ["O", 0.9504, 0.9123, 0.698], ["N", 0.6767, 0.829, 0.6196], ["Si", 0.0074, 0.483, 0.7139], ["Si", 0.7297, 0.3227, 0.6804], ["N", 0.6637, 0.0857, 0.7123], ["N", 0.1257, 0.8032, 0.9626], ["N", 0.166, 0.3988, 0.845], ["N", 0.652, 0.9862, 0.8202], ["N", 0.265, 0.7368, 0.6536], ["O", 0.5773, 0.28, 0.6136], ["O", 0.9431, 0.305, 0.8792], ["O", 0.4832, 0.4722, 0.9625], ["Si", 0.689, 0.9746, 0.6362], ["N", 0.1702, 0.2249, 0.8796], ["N", 0.9522, 0.2127, 0.9633], ["Si", 0.7426, 0.7536, 0.8619], ["N", 0.5884, 0.6, 0.736], ["Si", 0.5221, 0.5361, 0.8317], ["Si", 0.5068, 0.066, 0.7102], ["O", 0.5983, 0.8418, 0.7251], ["Si", 0.0812, 0.6567, 0.9431], ["N", 0.3785, 0.2413, 0.7642], ["O", 0.2728, 0.7925, 0.7449], ["O", 0.482, 0.1904, 0.9173], ["O", 0.2188, 0.412, 0.9648], ["N", 0.2911, 0.6458, 0.8751], ["O", 0.8395, 0.8564, 0.7472], ["N", 0.1188, 0.41, 0.9168], ["N", 0.3819, 0.9033, 0.6976], ["O", 0.6054, 0.7042, 0.8813], ["O", 0.6667, 0.0229, 0.7667], ["Si", 0.5148, 0.2058, 0.7635], ["O", 0.0868, 0.4013, 0.7035], ["Si", 0.1587, 0.9674, 0.6347], ["Si", 0.3699, 0.9125, 0.6628], ["Si", 0.4118, 0.7397, 0.6412], ["N", 0.5263, 0.5123, 0.6249], ["Si", 0.7021, 0.9981, 0.736], ["O", 0.6827, 0.6569, 0.8339], ["Si", 0.8097, 0.4596, 0.7425], ["N", 0.2094, 0.6079, 0.7894], ["Si", 0.0774, 0.2699, 0.8205], ["N", 0.4084, 0.298, 0.6536], ["O", 0.8045, 0.9173, 0.857], ["Si", 0.7536, 0.6863, 0.7446], ["Si", 0.3387, 0.4185, 0.9424], ["N", 0.2962, 0.0154, 0.6563], ["O", 0.7572, 0.6474, 0.966], ["N", 0.5133, 0.9239, 0.6435], ["N", 0.1842, 0.0024, 0.9191], ["O", 0.8354, 0.6901, 0.8762], ["Si", 0.3428, 0.3996, 0.6422], ["O", 0.9868, 0.6606, 0.659], ["O", 0.5553, 0.1558, 0.7919], ["Si", 0.0523, 0.8686, 0.9401], ["Si", 0.5181, 0.5507, 0.8948], ["Si", 0.4037, 0.7928, 0.9431], ["N", 0.347, 0.6253, 0.7142], ["N", 0.446, 0.7044, 0.7675], ["N", 0.8186, 0.2432, 0.6696], ["Si", 0.1518, 0.1337, 0.9095], ["O", 0.2853, 0.3573, 0.7224], ["Si", 0.7829, 0.2453, 0.8887], ["Si", 0.0514, 0.2706, 0.8941], ["Si", 0.2711, 0.3197, 0.8531], ["O", 0.2832, 0.4394, 0.6692], ["Si", 0.3401, 0.1368, 0.9353], ["Si", 0.7712, 0.0388, 0.8434], ["Si", 0.2819, 0.7417, 0.7136], ["O", 0.5001, 0.9641, 0.9588], ["N", 0.9632, 0.6854, 0.9228], ["N", 0.2273, 0.2418, 0.8197], ["Si", 0.8805, 0.8886, 0.6683], ["N", 0.8477, 0.6165, 0.752], ["Si", 0.6454, 0.5121, 0.9497], ["O", 0.7676, 0.1068, 0.6164], ["Si", 0.2624, 0.2053, 0.7342], ["Si", 0.6493, 0.2879, 0.9253], ["Si", 0.1075, 0.673, 0.638], ["Si", 0.4989, 0.6825, 0.735], ["Si", 0.9577, 0.9892, 0.7285], ["O", 0.0541, 0.543, 0.6179], ["N", 0.3902, 0.5392, 0.9165], ["O", 0.0117, 0.9467, 0.6462], ["N", 0.7633, 0.3934, 0.8981], ["Si", 0.918, 0.0629, 0.9455], ["N", 0.7644, 0.7163, 0.6607], ["O", 0.3673, 0.1188, 0.9668], ["N", 0.989, 0.1173, 0.9137], ["O", 0.4577, 0.0818, 0.7406], ["O", 0.4217, 0.7026, 0.9671], ["N", 0.4155, 0.6058, 0.8231], ["Si", 0.2548, 0.4547, 0.7023], ["O", 0.9357, 0.1486, 0.8332], ["O", 0.0302, 0.3305, 0.7939], ["Si", 0.2569, 0.5769, 0.9064], ["N", 0.8343, 0.4299, 0.7076], ["O", 0.745, 0.9704, 0.9474], ["Si", 0.3338, 0.7685, 0.7727], ["N", 0.0191, 0.5003, 0.9609], ["O", 0.5182, 0.8628, 0.9179], ["O", 0.3703, 0.6533, 0.6132], ["N", 0.8674, 0.074, 0.7204], ["O", 0.6632, 0.332, 0.7528], ["O", 0.186, 0.0628, 0.6074], ["O", 0.7926, 0.984, 0.6651], ["O", 0.4065, 0.8976, 0.7929], ["O", 0.1166, 0.6459, 0.7058], ["Si", 0.8157, 0.5802, 0.9016], ["N", 0.7087, 0.1694, 0.9211], ["Si", 0.5773, 0.0176, 0.7948], ["Si", 0.0588, 0.3785, 0.9503], ["O", 0.8234, 0.6227, 0.616], ["N", 0.9811, 0.9588, 0.9582], ["Si", 0.8041, 0.125, 0.6922], ["N", 0.4426, 0.447, 0.863], ["N", 0.1061, 0.0875, 0.7439], ["O", 0.5002, 0.6853, 0.6595], ["O", 0.1353, 0.8181, 0.6189], ["O", 0.2343, 0.3421, 0.6171], ["O", 0.3049, 0.1551, 0.705], ["Si", 0.5674, 0.3779, 0.6371], ["Si", 0.3838, 0.172, 0.6763], ["Si", 0.3541, 0.5777, 0.7901], ["N", 0.5436, 0.1959, 0.6858], ["N", 0.9714, 0.4555, 0.75], ["N", 0.2424, 0.6919, 0.929], ["Si", 0.6312, 0.0053, 0.9339], ["O", 0.4984, 0.4196, 0.8085], ["N", 0.7116, 0.4393, 0.6578], ["Si", 0.2896, 0.5659, 0.8477], ["Si", 0.0685, 0.4681, 0.7766], ["Si", 0.8271, 0.6086, 0.6493], ["N", 0.6654, 0.3706, 0.9562], ["N", 0.2831, 0.2548, 0.9315], ["O", 0.3006, 0.4222, 0.7789]]}, "structure_after_r2scan": {"lattice_angstrom": [[9.567, 5.524, 0.0], [-9.567, 5.524, 0.0], [0.0, 0.0, 48.374]], "sites_fractional": [["Ga", 0.0013, 0.5009, 0.5812], ["Ga", 0.1639, 0.831, 0.5789], ["Ga", 0.0172, 0.008, 0.5779], ["Ga", 0.1748, 0.3394, 0.5807], ["Ga", 0.3366, 0.6681, 0.5774], ["Ga", 0.3253, 0.1655, 0.5799], ["Ga", 0.4991, 0.504, 0.5825], ["Ga", 0.6733, 0.8339, 0.5816], ["Ga", 0.5059, 0.0029, 0.5765], ["Ga", 0.6562, 0.3298, 0.5799], ["Ga", 0.8304, 0.6608, 0.5799], ["Ga", 0.8298, 0.1608, 0.5812], ["N", 0.168, 0.6684, 0.5662], ["N", 0.335, 0.9999, 0.568], ["N", 0.1696, 0.1764, 0.5639], ["N", 0.3371, 0.5026, 0.5657], ["N", 0.5069, 0.8382, 0.5664], ["N", 0.4914, 0.3353, 0.5664], ["N", 0.6662, 0.6653, 0.5671], ["N", 0.8422, 0.0002, 0.5676], ["N", 0.6681, 0.1701, 0.5661], ["N", 0.831, 0.4931, 0.5671], ["N", 0.9981, 0.8308, 0.5668], ["N", 0.0, 0.3316, 0.5694], ["Ga", 0.1665, 0.6664, 0.5261], ["Ga", 0.3334, 0.0004, 0.5262], ["Ga", 0.1672, 0.1687, 0.5251], ["Ga", 0.3343, 0.499, 0.5261], ["Ga", 0.5015, 0.8336, 0.5259], ["Ga", 0.4984, 0.3346, 0.5265], ["Ga", 0.6656, 0.6658, 0.5269], ["Ga", 0.8344, 0.9998, 0.5269], ["Ga", 0.6678, 0.1683, 0.5259], ["Ga", 0.8331, 0.4987, 0.5267], ["Ga", 0.9986, 0.8325, 0.5261], ["Ga", 0.0004, 0.3329, 0.5276], ["N", 0.0, 0.5, 0.5131], ["N", 0.1667, 0.8333, 0.5131], ["N", 0.0, 0.0, 0.5131], ["N", 0.1667, 0.3333, 0.5131], ["N", 0.3333, 0.6667, 0.5131], ["N", 0.3333, 0.1667, 0.5131], ["N", 0.5, 0.5, 0.5131], ["N", 0.6667, 0.8333, 0.5131], ["N", 0.5, 0.0, 0.5131], ["N", 0.6667, 0.3333, 0.5131], ["N", 0.8333, 0.6667, 0.5131], ["N", 0.8333, 0.1667, 0.5131], ["Ga", 0.0, 0.5, 0.4726], ["Ga", 0.1667, 0.8333, 0.4726], ["Ga", 0.0, 0.0, 0.4726], ["Ga", 0.1667, 0.3333, 0.4726], ["Ga", 0.3333, 0.6667, 0.4726], ["Ga", 0.3333, 0.1667, 0.4726], ["Ga", 0.5, 0.5, 0.4726], ["Ga", 0.6667, 0.8333, 0.4726], ["Ga", 0.5, 0.0, 0.4726], ["Ga", 0.6667, 0.3333, 0.4726], ["Ga", 0.8333, 0.6667, 0.4726], ["Ga", 0.8333, 0.1667, 0.4726], ["N", 0.1667, 0.6667, 0.4594], ["N", 0.3333, 1.0, 0.4594], ["N", 0.1667, 0.1667, 0.4594], ["N", 0.3333, 0.5, 0.4594], ["N", 0.5, 0.8333, 0.4594], ["N", 0.5, 0.3333, 0.4594], ["N", 0.6667, 0.6667, 0.4594], ["N", 0.8333, 1.0, 0.4594], ["N", 0.6667, 0.1667, 0.4594], ["N", 0.8333, 0.5, 0.4594], ["N", 0.0, 0.8333, 0.4594], ["N", 1.0, 0.3333, 0.4594], ["Ga", 0.1667, 0.6667, 0.4189], ["Ga", 0.3333, 1.0, 0.4189], ["Ga", 0.1667, 0.1667, 0.4189], ["Ga", 0.3333, 0.5, 0.4189], ["Ga", 0.5, 0.8333, 0.4189], ["Ga", 0.5, 0.3333, 0.4189], ["Ga", 0.6667, 0.6667, 0.4189], ["Ga", 0.8333, 1.0, 0.4189], ["Ga", 0.6667, 0.1667, 0.4189], ["Ga", 0.8333, 0.5, 0.4189], ["Ga", 0.0, 0.8333, 0.4189], ["Ga", 1.0, 0.3333, 0.4189], ["N", 0.0, 0.5, 0.4057], ["N", 0.1667, 0.8333, 0.4057], ["N", 0.0, 0.0, 0.4057], ["N", 0.1667, 0.3333, 0.4057], ["N", 0.3333, 0.6667, 0.4057], ["N", 0.3333, 0.1667, 0.4057], ["N", 0.5, 0.5, 0.4057], ["N", 0.6667, 0.8333, 0.4057], ["N", 0.5, 0.0, 0.4057], ["N", 0.6667, 0.3333, 0.4057], ["N", 0.8333, 0.6667, 0.4057], ["N", 0.8333, 0.1667, 0.4057], ["Ga", 0.0, 0.5, 0.3653], ["Ga", 0.1667, 0.8333, 0.3653], ["Ga", 0.0, 0.0, 0.3653], ["Ga", 0.1667, 0.3333, 0.3653], ["Ga", 0.3333, 0.6667, 0.3653], ["Ga", 0.3333, 0.1667, 0.3653], ["Ga", 0.5, 0.5, 0.3653], ["Ga", 0.6667, 0.8333, 0.3653], ["Ga", 0.5, 0.0, 0.3653], ["Ga", 0.6667, 0.3333, 0.3653], ["Ga", 0.8333, 0.6667, 0.3653], ["Ga", 0.8333, 0.1667, 0.3653], ["N", 0.1667, 0.6667, 0.352], ["N", 0.3333, 1.0, 0.352], ["N", 0.1667, 0.1667, 0.352], ["N", 0.3333, 0.5, 0.352], ["N", 0.5, 0.8333, 0.352], ["N", 0.5, 0.3333, 0.352], ["N", 0.6667, 0.6667, 0.352], ["N", 0.8333, 1.0, 0.352], ["N", 0.6667, 0.1667, 0.352], ["N", 0.8333, 0.5, 0.352], ["N", 0.0, 0.8333, 0.352], ["N", 1.0, 0.3333, 0.352], ["H", 0.3333, 1.0, 0.3309], ["H", 0.1667, 0.1667, 0.3309], ["H", 0.3333, 0.5, 0.3309], ["H", 0.5, 0.8333, 0.3309], ["H", 0.6667, 0.6667, 0.3309], ["H", 0.6667, 0.1667, 0.3309], ["H", 0.8333, 0.5, 0.3309], ["H", 0.0, 0.8333, 0.3309], ["H", 1.0, 0.3333, 0.3309], ["Ga", 0.9993, 0.5015, 0.9998], ["Ga", 0.1608, 0.8284, 0.9995], ["Ga", 0.9958, 0.9882, 0.9972], ["Ga", 0.1665, 0.3334, 0.0026], ["Ga", 0.3372, 0.6663, 0.002], ["Ga", 0.3332, 0.1592, 0.0012], ["Ga", 0.4955, 0.4966, 0.0026], ["Ga", 0.665, 0.8342, 0.0047], ["Ga", 0.4954, 0.997, 0.9988], ["Ga", 0.6664, 0.3341, 0.9952], ["Ga", 0.8257, 0.6635, 0.0001], ["Ga", 0.8461, 0.1737, 0.9982], ["N", 0.1691, 0.6659, 0.0132], ["N", 0.3306, 0.9911, 0.0143], ["N", 0.1637, 0.1617, 0.0116], ["N", 0.3334, 0.4988, 0.0151], ["N", 0.502, 0.8384, 0.0146], ["N", 0.5005, 0.3305, 0.0129], ["N", 0.6596, 0.666, 0.0149], ["N", 0.8351, 0.0008, 0.0124], ["N", 0.6688, 0.1668, 0.0092], ["N", 0.8296, 0.4977, 0.0123], ["N", 0.9936, 0.8277, 0.0138], ["N", 0.0031, 0.3381, 0.0148], ["Ga", 0.1664, 0.6667, 0.0535], ["Ga", 0.3328, 0.9977, 0.054], ["Ga", 0.1659, 0.1652, 0.0531], ["Ga", 0.3335, 0.5002, 0.0548], ["Ga", 0.4998, 0.8347, 0.0546], ["Ga", 0.501, 0.3325, 0.0534], ["Ga", 0.6663, 0.6663, 0.0549], ["Ga", 0.8353, 0.0016, 0.0535], ["Ga", 0.6671, 0.1674, 0.052], ["Ga", 0.8325, 0.4992, 0.0529], ["Ga", 0.9993, 0.8328, 0.0536], ["Ga", 0.0001, 0.3346, 0.0542], ["N", 0.0, 0.5, 0.0669], ["N", 0.1667, 0.8333, 0.0669], ["N", 0.0, 0.0, 0.0669], ["N", 0.1667, 0.3333, 0.0669], ["N", 0.3333, 0.6667, 0.0669], ["N", 0.3333, 0.1667, 0.0669], ["N", 0.5, 0.5, 0.0669], ["N", 0.6667, 0.8333, 0.0669], ["N", 0.5, 0.0, 0.0669], ["N", 0.6667, 0.3333, 0.0669], ["N", 0.8333, 0.6667, 0.0669], ["N", 0.8333, 0.1667, 0.0669], ["Ga", 0.0, 0.5, 0.1074], ["Ga", 0.1667, 0.8333, 0.1074], ["Ga", 0.0, 0.0, 0.1074], ["Ga", 0.1667, 0.3333, 0.1074], ["Ga", 0.3333, 0.6667, 0.1074], ["Ga", 0.3333, 0.1667, 0.1074], ["Ga", 0.5, 0.5, 0.1074], ["Ga", 0.6667, 0.8333, 0.1074], ["Ga", 0.5, 0.0, 0.1074], ["Ga", 0.6667, 0.3333, 0.1074], ["Ga", 0.8333, 0.6667, 0.1074], ["Ga", 0.8333, 0.1667, 0.1074], ["N", 0.1667, 0.6667, 0.1206], ["N", 0.3333, 1.0, 0.1206], ["N", 0.1667, 0.1667, 0.1206], ["N", 0.3333, 0.5, 0.1206], ["N", 0.5, 0.8333, 0.1206], ["N", 0.5, 0.3333, 0.1206], ["N", 0.6667, 0.6667, 0.1206], ["N", 0.8333, 1.0, 0.1206], ["N", 0.6667, 0.1667, 0.1206], ["N", 0.8333, 0.5, 0.1206], ["N", 0.0, 0.8333, 0.1206], ["N", 1.0, 0.3333, 0.1206], ["Ga", 0.1667, 0.6667, 0.1611], ["Ga", 0.3333, 1.0, 0.1611], ["Ga", 0.1667, 0.1667, 0.1611], ["Ga", 0.3333, 0.5, 0.1611], ["Ga", 0.5, 0.8333, 0.1611], ["Ga", 0.5, 0.3333, 0.1611], ["Ga", 0.6667, 0.6667, 0.1611], ["Ga", 0.8333, 1.0, 0.1611], ["Ga", 0.6667, 0.1667, 0.1611], ["Ga", 0.8333, 0.5, 0.1611], ["Ga", 0.0, 0.8333, 0.1611], ["Ga", 1.0, 0.3333, 0.1611], ["N", 0.0, 0.5, 0.1743], ["N", 0.1667, 0.8333, 0.1743], ["N", 0.0, 0.0, 0.1743], ["N", 0.1667, 0.3333, 0.1743], ["N", 0.3333, 0.6667, 0.1743], ["N", 0.3333, 0.1667, 0.1743], ["N", 0.5, 0.5, 0.1743], ["N", 0.6667, 0.8333, 0.1743], ["N", 0.5, 0.0, 0.1743], ["N", 0.6667, 0.3333, 0.1743], ["N", 0.8333, 0.6667, 0.1743], ["N", 0.8333, 0.1667, 0.1743], ["Ga", 0.0, 0.5, 0.2148], ["Ga", 0.1667, 0.8333, 0.2148], ["Ga", 0.0, 0.0, 0.2148], ["Ga", 0.1667, 0.3333, 0.2148], ["Ga", 0.3333, 0.6667, 0.2148], ["Ga", 0.3333, 0.1667, 0.2148], ["Ga", 0.5, 0.5, 0.2148], ["Ga", 0.6667, 0.8333, 0.2148], ["Ga", 0.5, 0.0, 0.2148], ["Ga", 0.6667, 0.3333, 0.2148], ["Ga", 0.8333, 0.6667, 0.2148], ["Ga", 0.8333, 0.1667, 0.2148], ["N", 0.1667, 0.6667, 0.228], ["N", 0.3333, 1.0, 0.228], ["N", 0.1667, 0.1667, 0.228], ["N", 0.3333, 0.5, 0.228], ["N", 0.5, 0.8333, 0.228], ["N", 0.5, 0.3333, 0.228], ["N", 0.6667, 0.6667, 0.228], ["N", 0.8333, 1.0, 0.228], ["N", 0.6667, 0.1667, 0.228], ["N", 0.8333, 0.5, 0.228], ["N", 0.0, 0.8333, 0.228], ["N", 1.0, 0.3333, 0.228], ["H", 0.3333, 1.0, 0.2491], ["H", 0.1667, 0.1667, 0.2491], ["H", 0.3333, 0.5, 0.2491], ["H", 0.5, 0.8333, 0.2491], ["H", 0.6667, 0.6667, 0.2491], ["H", 0.6667, 0.1667, 0.2491], ["H", 0.8333, 0.5, 0.2491], ["H", 0.0, 0.8333, 0.2491], ["H", 1.0, 0.3333, 0.2491], ["N", 0.6262, 0.5231, 0.9145], ["Si", 0.3272, 0.3017, 0.7917], ["O", 0.7013, 0.0928, 0.8694], ["Si", 0.6124, 0.6813, 0.6406], ["O", 0.9452, 0.9126, 0.6973], ["N", 0.667, 0.8261, 0.62], ["Si", 0.9925, 0.4734, 0.7136], ["Si", 0.7134, 0.3095, 0.6799], ["N", 0.6475, 0.0811, 0.7134], ["N", 0.1068, 0.7902, 0.9625], ["N", 0.1436, 0.3843, 0.8458], ["N", 0.6264, 0.973, 0.8211], ["N", 0.2534, 0.7318, 0.653], ["O", 0.5597, 0.2714, 0.613], ["O", 0.924, 0.2957, 0.8793], ["O", 0.4681, 0.4608, 0.9622], ["Si", 0.6796, 0.9741, 0.637], ["N", 0.1503, 0.2099, 0.8793], ["N", 0.9394, 0.2037, 0.9632], ["Si", 0.7231, 0.7376, 0.8609], ["N", 0.5731, 0.5909, 0.7351], ["Si", 0.5006, 0.5194, 0.8313], ["Si", 0.489, 0.0572, 0.7104], ["O", 0.5796, 0.8337, 0.7248], ["Si", 0.0655, 0.6454, 0.9426], ["N", 0.3614, 0.2315, 0.7636], ["O", 0.256, 0.7808, 0.7445], ["O", 0.4641, 0.1777, 0.9175], ["O", 0.2057, 0.4029, 0.9645], ["N", 0.2728, 0.6343, 0.8745], ["O", 0.8256, 0.8449, 0.746], ["N", 0.1032, 0.398, 0.9162], ["N", 0.3666, 0.8947, 0.6972], ["O", 0.5879, 0.6896, 0.8808], ["O", 0.6487, 0.0095, 0.7672], ["Si", 0.4972, 0.1954, 0.7632], ["O", 0.0708, 0.3909, 0.7027], ["Si", 0.1447, 0.96, 0.6346], ["Si", 0.3574, 0.9076, 0.6626], ["Si", 0.4007, 0.7352, 0.6411], ["N", 0.5153, 0.5073, 0.625], ["Si", 0.684, 0.9887, 0.7362], ["O", 0.6621, 0.6389, 0.8334], ["Si", 0.7922, 0.4472, 0.7415], ["N", 0.1909, 0.5951, 0.789], ["Si", 0.0553, 0.2568, 0.8206], ["N", 0.3947, 0.2913, 0.6534], ["O", 0.7848, 0.9011, 0.8561], ["Si", 0.7375, 0.6746, 0.7439], ["Si", 0.324, 0.4084, 0.9417], ["N", 0.2822, 0.0091, 0.6559], ["O", 0.7408, 0.6339, 0.9661], ["N", 0.5004, 0.9197, 0.6426], ["N", 0.1651, 0.9913, 0.9193], ["O", 0.8159, 0.6744, 0.8757], ["Si", 0.3313, 0.3945, 0.6421], ["O", 0.9738, 0.6542, 0.6585], ["O", 0.5369, 0.1448, 0.7917], ["Si", 0.0344, 0.8562, 0.9398], ["Si", 0.4989, 0.5355, 0.8938], ["Si", 0.3884, 0.7799, 0.9425], ["N", 0.3317, 0.6168, 0.7135], ["N", 0.4282, 0.6921, 0.7672], ["N", 0.7923, 0.2211, 0.668], ["Si", 0.1328, 0.1223, 0.9092], ["O", 0.2717, 0.3491, 0.7212], ["Si", 0.7637, 0.2304, 0.8887], ["Si", 0.0337, 0.2597, 0.8929], ["Si", 0.2506, 0.3056, 0.8526], ["O", 0.268, 0.4338, 0.6683], ["Si", 0.3211, 0.1248, 0.935], ["Si", 0.7497, 0.0231, 0.8432], ["Si", 0.266, 0.7319, 0.7132], ["O", 0.4837, 0.9528, 0.9587], ["N", 0.9451, 0.6726, 0.9227], ["N", 0.2049, 0.2297, 0.8192], ["Si", 0.8688, 0.8821, 0.6683], ["N", 0.8307, 0.604, 0.7512], ["Si", 0.6301, 0.5004, 0.9491], ["O", 0.7533, 0.099, 0.6151], ["Si", 0.2458, 0.1974, 0.7338], ["Si", 0.6316, 0.2752, 0.9252], ["Si", 0.0953, 0.6667, 0.638], ["Si", 0.4834, 0.6733, 0.7346], ["Si", 0.9428, 0.9821, 0.7283], ["O", 0.0425, 0.5369, 0.6178], ["N", 0.3749, 0.5294, 0.9161], ["O", 0.9962, 0.9383, 0.6451], ["N", 0.7438, 0.3788, 0.898], ["Si", 0.9017, 0.0527, 0.9455], ["N", 0.7528, 0.7091, 0.6609], ["O", 0.346, 0.1048, 0.9666], ["N", 0.97, 0.1062, 0.9135], ["O", 0.4368, 0.0702, 0.7405], ["O", 0.4086, 0.6926, 0.9668], ["N", 0.3932, 0.5875, 0.8228], ["Si", 0.2396, 0.447, 0.7017], ["O", 0.9137, 0.1353, 0.8335], ["O", 0.0088, 0.319, 0.7943], ["Si", 0.2409, 0.5653, 0.9055], ["N", 0.8196, 0.4172, 0.7067], ["O", 0.7283, 0.961, 0.9489], ["Si", 0.3153, 0.7559, 0.7724], ["N", 0.007, 0.4905, 0.9608], ["O", 0.5055, 0.8504, 0.9179], ["O", 0.3597, 0.6467, 0.6133], ["N", 0.8481, 0.0622, 0.7203], ["O", 0.6458, 0.3192, 0.7519], ["O", 0.1737, 0.0557, 0.607], ["O", 0.7798, 0.974, 0.665], ["O", 0.3867, 0.8857, 0.7925], ["O", 0.1012, 0.6361, 0.7048], ["Si", 0.7967, 0.5659, 0.901], ["N", 0.6907, 0.1567, 0.9214], ["Si", 0.5569, 0.0052, 0.7948], ["Si", 0.0457, 0.3683, 0.9496], ["O", 0.8081, 0.6136, 0.6159], ["N", 0.9627, 0.9465, 0.9582], ["Si", 0.7849, 0.1153, 0.6928], ["N", 0.4231, 0.4308, 0.8628], ["N", 0.0893, 0.0832, 0.7441], ["O", 0.4897, 0.6822, 0.6595], ["O", 0.1236, 0.8117, 0.6186], ["O", 0.2255, 0.336, 0.6165], ["O", 0.2845, 0.1433, 0.7045], ["Si", 0.5539, 0.3702, 0.6372], ["Si", 0.3685, 0.1651, 0.6764], ["Si", 0.3351, 0.5643, 0.7894], ["N", 0.5269, 0.1867, 0.6856], ["N", 0.9546, 0.4442, 0.7494], ["N", 0.2272, 0.6814, 0.9286], ["Si", 0.6145, 0.9932, 0.9341], ["O", 0.4767, 0.4028, 0.8083], ["N", 0.6988, 0.4295, 0.6572], ["Si", 0.267, 0.5532, 0.8468], ["Si", 0.0479, 0.4559, 0.7765], ["Si", 0.8132, 0.6, 0.6494], ["N", 0.6506, 0.3594, 0.9561], ["N", 0.2661, 0.2438, 0.9312], ["O", 0.2805, 0.409, 0.7782]]}, "definitions": "The barrier for holes is the channel's valence edge less the insulator's, and that for electrons is the insulator's conduction edge less the channel's. By our own rule, the glass's valence edge passes over one filled level for every 20 anions, which in oxides usually puts it 0.2 to 0.7 eV under the highest, and with nitrogen can put it further. Its conduction edge passes over up to as many empty levels that are spread over fewer than ten atoms.", "run_times": ["r²SCAN and HSE06 on the channel's crystal (4 atoms): 11 s on 16 vCPUs (Intel Xeon).", "melt, quench and vibrations of the glass with PET-MAD, 6 runs (125 atoms): 1,807 to 3,124 s each on 4 vCPUs (AMD EPYC).", "r²SCAN relaxation of the glass in the DFT code, 5 runs (125 atoms): 89 to 434 s each on 16 vCPUs (AMD EPYC).", "levels of the glass in the DFT code, once with HSE06 and twice with dielectric-dependent PBE0, 5 runs (125 atoms): 281 to 481 s each on 16 vCPUs (AMD EPYC, Intel Xeon).", "r²SCAN relaxation of the glass in the DFT code, with no result: 279 s on 16 vCPUs (AMD EPYC).", "melt and quench of the insulator on the channel with PET-MAD, 10 runs (308 atoms): 1,263 to 2,426 s each on 16 vCPUs (AMD EPYC).", "r²SCAN relaxation of the stack in the DFT code, 10 runs (398 atoms): 391 to 1,779 s each on 16 vCPUs (AMD EPYC, Intel Xeon)."]}